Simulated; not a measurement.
{"formula": "Sc2(SeO3)3", "space_group": "P6_3/m", "property": "point defect", "of": {"defect": "C on O's site", "site": ["O", "12i", 0.1678, 0.7489, 0.5783]}, "method": {"name": "DD-RSH-CAM supercell at one k-point, with the atoms held where r²SCAN left them after a search in PBEsol, and corrected for its size", "program": "VASP 6.6.1, with our DFT code for the band gap and the permittivities, and pydefect 0.10.1 for the correction", "known_error": "Four deep acceptors' levels were 0.4 to 1.2 eV deeper than measured."}, "notes": ["In our tests on nine oxides of Zn, Cd or main-group metals, DD-RSH-CAM's gap was always wider than the measured one, by 0.7 eV on average. So this gap may be too wide, and levels may lie nearer one edge or both than is given.", "The remaining notes are on the crystal's structure and ground state.", "The gap in r²SCAN is typically 20 to 30% too narrow, by our tests."], "caution": "Some of these results are doubtful; see the notes after them.", "structure": {"cell": {"a": 8.187, "c": 7.671}, "sites": [["Sc", "4f", "1/3", "2/3", 0.0449], ["Se", "6h", 0.3018, 0.0319, 0.25], ["O", "6h", 0.1275, 0.509, 0.25], ["O", "12i", 0.1678, 0.7489, 0.5783]], "relaxed_in": "r²SCAN", "starting_structure": "a measured one from the Crystallography Open Database"}, "values": {"host_band_gap_eV": 7.99, "stable_charges": [4, 2, 1, 0, -2], "further_charges_may_be_stable": true, "transition_levels": [{"charges": "+4/+2", "above_valence_band_eV": 2.57, "below_conduction_band_eV": 5.43}, {"charges": "+2/+1", "above_valence_band_eV": 3.18, "below_conduction_band_eV": 4.81}, {"charges": "+1/0", "above_valence_band_eV": 4.1, "below_conduction_band_eV": 3.89}, {"charges": "0/-2", "above_valence_band_eV": 5.4, "below_conduction_band_eV": 2.59}]}, "ground_state": {"method": "r²SCAN", "program": "our DFT code", "energy_above_hull_meV_per_atom": 0, "magnetic_order": "none"}, "notes_on_the_results": {"notes": ["Charges from +4 to −2 were calculated, in a supercell of 84 atoms whose images lie 11.2 Å apart. There, at one mean-value k-point, away from Γ, VASP relaxed 25 defect structures with PBEsol, and then, with r²SCAN, the best at each charge that the defect held. A relaxation stops, often at its first step in the second functional, once it is predicted to gain under 4 meV more in the first or 8 meV in the second, and that gain is counted. One that runs out of steps may have up to 50 meV left. The size correction (after Kumagai and Oba) uses a static permittivity of 7.5 to 9.1 by axis. Of two sites it is on the one that is lowest at a charge of −2, by 0.49 eV in PBEsol. Its other charges were started only there, and on another site its levels may differ.", "VASP then ran DD-RSH-CAM on seven of the defect's structures and on the perfect cell, with the atoms held. Those are the states that were stable in r²SCAN or might become so, and the hybrid hasn't tested any other charge. The valence-band top is the perfect cell's highest level, moved by r²SCAN's step from its k-point to the true top, and the gap of 8.0 eV is DD-RSH-CAM's by our DFT code. DD-RSH-CAM's share of exact exchange falls from 100% at short range to 31% at long range, which is the inverse of the crystal's electronic permittivity, and is half way between at 0.4 Å.", "As the Fermi level rises through the gap, the defect's charge goes from +4 to +2, then +1, then 0, then −2. (+4/+2) lies 2.57 eV above the valence-band top and 5.43 eV below the conduction-band bottom. It takes more than one electron at once (negative U), and there the charge +3 lies 0.25 eV higher. (+2/+1) lies 3.18 eV above the valence-band top and 4.81 eV below the conduction-band bottom. (+1/0) lies 4.10 eV above the valence-band top and 3.89 eV below the conduction-band bottom. (0/−2) lies 5.40 eV above the valence-band top and 2.59 eV below the conduction-band bottom. It takes more than one electron at once (negative U), and there the charge −1 lies 0.16 eV higher.", "Counting from the valence-band top, the study from r²SCAN's energies, in HSE06's gap of 5.7 eV, has (+4/+2) at 1.43 eV; (+2/+1) at 2.09 eV; (+1/0) at 2.86 eV; (0/−1) at 3.74 eV; (−1/−2) at 3.80 eV. That puts (+4/+2) 4.28 eV, (+2/+1) 3.62 eV, (+1/0) 2.85 eV, (0/−1) 1.97 eV and (−1/−2) 1.92 eV below HSE06's conduction-band bottom.", "At a charge of −2, it has 1 O at 1.24 Å, where O had 1 Se at 1.68 Å and 1 Sc at 2.02 Å (of which 1 Sc is now 2.26 Å away and 1 Se is now 1.92 Å away), and lies 1.3 Å off the site, and one Se atom has moved 1.5 Å off its site. At a charge of 0, it has 1 O at 1.26 Å, where O had 1 Se at 1.68 Å and 1 Sc at 2.02 Å (of which 1 Sc is now 2.48 Å away and 1 Se is now 1.94 Å away), and lies 1.3 Å off the site, and one O atom has moved 1.2 Å off its site. At a charge of +1, with one unpaired electron and 75% of the atoms' spin on one Se, it has 1 O at 1.18 Å, where O had 1 Se at 1.68 Å and 1 Sc at 2.02 Å (of which 1 Sc is now 2.47 Å away and 1 Se is now 2.30 Å away), and lies 1.0 Å off the site, and one Se atom has moved 1.0 Å off its site. At a charge of +2, it has 1 O at 1.16 Å, where O had 1 Se at 1.68 Å and 1 Sc at 2.02 Å (of which 1 Sc is now 2.48 Å away and 1 Se is now 2.58 Å away), and lies 1.0 Å off the site, and one Se atom has moved 1.4 Å off its site. At a charge of +4, it has 1 O at 1.15 Å, where O had 1 Se at 1.68 Å and 1 Sc at 2.02 Å (of which 1 Sc is now 2.50 Å away and 1 Se is now 3.26 Å away), and lies 1.0 Å off the site, and one O atom has moved 1.3 Å towards the defect's site.", "At a charge of +4, DD-RSH-CAM leaves a force of 4.5 eV/Å, net of any in the perfect cell, on an atom, so that state might gain up to some tenths of an eV by relaxing.", "No charge more positive than +4 was calculated, though it may reach one, so a level may be missing. Only the nearest neighbours are listed, so longer bonds may be left out."]}, "run_times": {"this_property": ["Our DFT code, r²SCAN DFPT permittivity and Born charges with their ground state (28 atoms, 3×3×3 k-mesh, further k-points of its own for the field's response): 21 s on 16 vCPUs (AMD EPYC).", "Our DFT code, RPA@r²SCAN dielectric matrix at one q-point with its ground state (28 atoms, 1 k-point, 1,858 empty bands, 150 eV screening cutoff): 36 s on 16 vCPUs (AMD EPYC).", "Our DFT code, DD-RSH-CAM single point (28 atoms, 3×3×3 k-mesh): 80 s on 16 vCPUs (Intel Xeon 6975P-C).", "Our DFT code, DD-RSH-CAM's screened stand-in single point with band energies (28 atoms, 3×3×3 k-mesh, bands at 1 k-point): 3.0 min on 16 vCPUs (Intel Xeon).", "Our DFT code, r²SCAN single point (28 atoms, 3×3×3 k-mesh): 9 s on 4 vCPUs (Intel Xeon 6975P-C).", "Our DFT code, HSE06 single point with band energies (28 atoms, 3×3×3 k-mesh, bands at 1 k-point): 2.0 min on 16 vCPUs (Intel Xeon).", "Our DFT code, r²SCAN single point with band energies (28 atoms, 4×4×4 k-mesh, bands at 4 k-points): 30 s on 4 vCPUs (Intel Xeon).", "Our DFT code, r²SCAN DFPT Γ-point phonons, permittivity and Born charges with their ground state (28 atoms, 3×3×3 k-mesh, further k-points of its own for the field's response): 78 s on 16 vCPUs (AMD EPYC).", "pydefect, finite-size charge corrections, 36 runs: 2 to 4 s each on 4 vCPUs (AMD EPYC), summing to 92 s.", "Its runs, timed or not, include those on the perfect crystal, and the semilocal search for the defect's structures."]}}